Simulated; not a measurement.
{"subject": "Diffusion of one Ir adatom on Si(111), with one Cl on each top Si atom", "series": ["Adatoms on Si(111), with one Cl on each top Si atom, in which the adatom changes"], "substrate": "The cell has Cl₉H₉Si₅₄ and one adatom, in 11.53 × 11.53 Å at 120°, and is 26.1 Å high. The slab was cut from the bulk crystal, with 3 bilayers and an H-capped back. The lowest bilayer and its H are held. Its lattice constants are r²SCAN+rVV10's. The clean slab was relaxed in each semilocal method, also from one random shake, which found nothing lower by over 0.02 eV.", "method": {"r²SCAN+rVV10": "Plane-wave PAW in the DFT code, with a cutoff of 570 eV (the middle of a smooth one), 2 × 2 k-points centred on Γ, Gaussian smearing of 0.01 eV extrapolated to zero, and a dipole correction. Spin is collinear, with a free moment. Each site and saddle is converged to 0.03 eV/Å on DFT's own forces, and each saddle's DFT curvature along its path is negative or nearly zero, unless a doubt says otherwise. Forces had an SCF tolerance of 1e-6 eV an atom, which is looser than the default. Each energy had the default, and the program's search for lower electronic states.", "rev-vdW-DF2": "Converged in the same way in the same cell, with a cutoff of 510 eV. Its points began at r²SCAN+rVV10's, and it had no search of its own for other sites or paths.", "PBEsol": "Converged in the same way in the same cell, with a cutoff of 510 eV. Its points began at r²SCAN+rVV10's, and it had no search of its own for other sites or paths.", "HSE06+D3(BJ)": "Single points on r²SCAN+rVV10's structures, at 510 eV, with the search for lower electronic states. D3 has its published weights, under which its coefficients can jump along a path, so the barriers are HSE06's without it. Only each route's highest saddle was repeated.", "search": "The learned potential PET-MAD-S v1.6.0 and then PET-OMAD-S v1.0.0, corrected to this case's 40 r²SCAN+rVV10 points, proposed the structures. From 8 unlike places it found 2 sites and traced 2 paths between sites. Exchange with the surface's atoms isn't covered. Every energy here is DFT's, but which sites a saddle joins, and the stability of each point in other directions, rest on that corrected potential. Routes that stop at a minimum beneath the surface weren't sought.", "left_out": "The energies have no zero-point or thermal part, and no spin–orbit coupling. The cell is neutral, and the surface has no defects but those named."}, "known_errors": ["Against 87 measured barriers on flat faces, mostly of metals, r²SCAN+rVV10's median error is 26% (0.08 eV), more often too high than too low, which misses our mark of 20%. Between cases that share an adatom or a substrate and differ by over 0.1 eV, it has the right order in 169 of 186 pairs, with a mean error of 47% of the mean difference. The measurements have errors too, and those of different laboratories sometimes differ severalfold. Only 9 of them aren't on metals (Ge(001), Si(001), TiO2(110), graphene), and there the median error is 31% (0.09 eV), or 26% in PBEsol.", "Against 26 measured adsorption energies of metal atoms, nearly all on metals, r²SCAN+rVV10's median error is 26% (0.53 eV; always guessing the measured median gives 15%), and it binds too strongly in 21. That misses our mark of 10%.", "A harder search from other starts, begun on another potential, was made for 19 random cases of this sort (4 slower ones, on the less symmetric faces above all, had not ended, and may do worse). It changed 1 of 18 barriers by over 0.03 eV (+0.12 eV), and 3 more had a value in only one of the searches. Rearranged structures are only met by chance, and it met one over 0.1 eV below the usual search's lowest in 4 of those cases. In one its lowest site was 0.1 eV (3%) lower.", "Thicker or wider slabs of this sort weren't tried with an adatom."], "meanings": "An adsorption energy is from the clean slab and the free atom, and is negative where the atom binds. A barrier for hopping is the highest saddle on the lowest route that was found from the adatom's lowest site to a copy of it, less that site's energy. A structure counts as rearranged, and not as a site, if an atom of the slab has left its place, or if the adatom lies over 2 Å below where it would touch the slab from above (by covalent radii). The capping Cl isn't counted in that height, so a site may lie between the caps or under them. At a site no such Cl has come off the slab.", "doubts": ["Some of these results are doubtful; see the notes after them."], "energies_eV": {"barrier for hopping, in the easiest direction": {"r²SCAN+rVV10": 0.387, "rev-vdW-DF2": 0.332, "PBEsol": 0.23, "HSE06": 0.435}, "adsorption energy": {"r²SCAN+rVV10": -5.71, "rev-vdW-DF2": -5.787, "PBEsol": -6.843, "HSE06+D3(BJ)": -5.409}}, "agreement_between_methods": ["The barrier for hopping spans 0.205 eV among these 4 methods, or 59% of their mean size.", "The adsorption energy spans 1.434 eV among these 4 methods, or 24% of their mean size.", "They agree on the sign of each energy that more than one of them gives."], "rates_per_second": {"about": "At 25, 100, 250 and 400 °C, for crossing one copy of that saddle from the site that its barrier counts from, by transition-state theory with no tunnelling or recrossing. Every method takes r²SCAN+rVV10's prefactors, which treat the adatom alone, on a held slab, as a quantum harmonic oscillator. The prefactors haven't been checked against measurements, and an error of 0.1 eV in a barrier changes a rate 49-fold at 25 °C and 5.6-fold at 400 °C.", "hopping, in the easiest direction": {"prefactor": "2.2e12, 2.2e12, 2.2e12, 2.2e12 (from vibrations of 1.9, 4.1 and 4.8 THz at the site, and 4.1 and 4.1 THz across the saddle)", "r²SCAN+rVV10": "6.4e5, 1.3e7, 4.1e8, 2.8e9", "rev-vdW-DF2": "5.5e6, 7.3e7, 1.4e9, 7.2e9", "PBEsol": "2.9e8, 1.7e9, 1.3e10, 4.2e10", "HSE06": "9.9e4, 3.0e6, 1.4e8, 1.2e9", "fastest_over_slowest": "2.9e3, 5.9e2, 94, 34"}}, "routes_in_r²SCAN+rVV10": {"barrier for hopping, in the easiest direction": "Routes of this height span the whole plane. On the corrected potential one of them has 1 move, of 3.8 Å, and advances by (1.9, -3.3) Å."}, "sites_and_saddles_in_r²SCAN+rVV10": {"lowest site": {"nearest_neighbours_A": "3 Si at 2.35, 1 Si at 2.36, 1 Si at 2.39, 1 Si at 2.41", "height_over_the_clean_slab's_outermost_atom_A": -2.5, "most_displaced_atom_of_the_slab": "Cl, by 0.32 Å", "adatom's_Hirshfeld_moment_muB": 0.11, "cell's_moment_muB": 0.5, "atoms_around_the_adatom_A": "Ir 0.00 0.00 0.00; Si 1.92 1.21 0.59; Si 1.96 -1.25 -0.36; Si -1.97 -1.24 -0.36; Si -1.94 1.21 0.58; Si -0.01 2.37 -0.34; Si -0.01 -2.35 0.55; Si -0.01 -0.04 -3.44; Si -0.01 2.21 -2.69; Si 1.93 -1.17 -2.70; Si -1.94 -1.17 -2.70; Cl 2.13 1.27 2.63; Cl -2.14 1.27 2.62; Cl -0.01 -2.52 2.61"}, "saddle of the hop": {"energy_over_the_lowest_site_eV": 0.387, "place": "beneath the surface", "nearest_neighbours_A": "1 Si at 2.29, 1 Si at 2.31, 1 Si at 2.45, 1 Si at 2.50, 1 Si at 2.51, 1 Si at 2.61", "height_over_the_clean_slab's_outermost_atom_A": -3.21, "most_displaced_atom_of_the_slab": "Si, by 0.56 Å", "adatom's_Hirshfeld_moment_muB": 0.1, "cell's_moment_muB": 0.5, "adatom's_rough_share_of_the_motion_along_the_path": 0.66, "atoms_around_the_adatom_A": "Ir 0.00 0.00 0.00; Si -2.12 -0.81 0.34; Si 0.37 -1.95 1.17; Si -1.67 1.34 1.19; Si 2.34 -0.83 0.30; Si 0.32 2.47 0.32; Si -1.56 -0.81 -1.93; Si 0.42 0.32 -2.73; Si 2.27 1.37 1.11; Si 2.36 -0.81 -2.03; Si 0.39 2.56 -2.02; Cl 0.29 -1.96 3.23; Cl -1.59 1.41 3.25; Cl 2.23 1.35 3.17; Si 0.28 -4.13 0.38"}}, "clean_surface": {"band_edges_on_a_Γ_centred_3x3_mesh_from_the_vacuum_eV": {"r²SCAN+rVV10": [-5.93, -4.74], "HSE06+D3(BJ)": [-6.26, -4.64]}, "the_same_at_the_k_points_of_the_adatom's_runs,_which_can_miss_the_edges": {"r²SCAN+rVV10": [-5.93, -4.74], "HSE06+D3(BJ)": [-6.26, -4.64]}}, "free_atom": {"moment_muB": {"r²SCAN+rVV10": 3.0, "rev-vdW-DF2": 3.0, "PBEsol": 3.0, "HSE06+D3(BJ)": 3.0}}, "notes_on_the_results": {"doubts": ["At the lowest site the atom lies within the top layers, with six or more of their atoms around it, so it is no ordinary adatom.", "The saddle of the hop lies beneath the surface.", "In r²SCAN+rVV10 the lowest site and saddle of the hop have partly filled or nearly touching levels, so the energy and moment there may depend on the cell and the k-mesh, and no polaron was sought.", "In HSE06+D3(BJ) the lowest site and saddle of the hop have partly filled or nearly touching levels, so the energy and moment there may depend on the cell and the k-mesh, and no polaron was sought."]}, "run_times": ["r²SCAN+rVV10 relaxation of a clean slab (72 atoms): 63 s on 16 vCPUs (AMD EPYC).", "search for sites and paths on the learned potential PET-MAD-S v1.6.0 (73 atoms): 198 s on 8 vCPUs (AMD EPYC).", "r²SCAN+rVV10 single points that steer the search in the DFT code, 7 runs (73 atoms): 60 to 260 s each on 16 vCPUs (AMD EPYC, AMD EPYC 9755, Intel Xeon).", "search for sites and paths on the learned potential PET-OMAD-S v1.0.0, corrected to the DFT points so far, 3 runs (73 atoms): 243 to 467 s each on 8 vCPUs (AMD EPYC, Intel Xeon).", "r²SCAN+rVV10 points that settle a minimum, and its search for lower states, in the DFT code (73 atoms): 444 s on 16 vCPUs (Intel Xeon).", "r²SCAN+rVV10 points that settle a saddle, and its search for lower states, in the DFT code, 3 runs (73 atoms): 303 to 1,085 s each on 16 vCPUs (AMD EPYC, Intel Xeon, Intel Xeon 6975P-C).", "r²SCAN+rVV10 single point of a clean slab, with the search for lower states, in the DFT code (72 atoms): 225 s on 16 vCPUs (Intel Xeon).", "r²SCAN+rVV10 states of a free atom in the DFT code (1 atoms): 242 s on 8 vCPUs (AMD EPYC).", "r²SCAN+rVV10 single point of a clean slab, for its band edges, in the DFT code (72 atoms): 9 s on one H200.", "r²SCAN+rVV10 single points for the adatom's vibrations in the DFT code, 2 runs (73 atoms): 318 to 568 s each on 16 vCPUs (AMD EPYC, Intel Xeon).", "rev-vdW-DF2 relaxation of a clean slab, 2 runs (72 atoms): 29 to 135 s each on 16 vCPUs (AMD EPYC).", "rev-vdW-DF2 single point of a clean slab, with the search for lower states, in the DFT code (72 atoms): 70 s on 16 vCPUs (AMD EPYC).", "rev-vdW-DF2 states of a free atom in the DFT code (1 atoms): 81 s on 8 vCPUs (AMD EPYC).", "rev-vdW-DF2 points that settle a minimum, and its search for lower states, in the DFT code (73 atoms): 225 s on 16 vCPUs (AMD EPYC).", "rev-vdW-DF2 points that settle a saddle, and its search for lower states, in the DFT code, 3 runs (73 atoms): 383 to 599 s each on 16 vCPUs (AMD EPYC 9755, Intel Xeon 6975P-C).", "PBEsol relaxation of a clean slab, 2 runs (72 atoms): 15 to 85 s each on 16 vCPUs (AMD EPYC).", "PBEsol single point of a clean slab, with the search for lower states, in the DFT code (72 atoms): 77 s on 16 vCPUs (AMD EPYC).", "PBEsol states of a free atom in the DFT code (1 atoms): 33 s on 8 vCPUs (AMD EPYC).", "PBEsol points that settle a minimum, and its search for lower states, in the DFT code (73 atoms): 184 s on 16 vCPUs (Intel Xeon).", "PBEsol points that settle a saddle, and its search for lower states, in the DFT code, 3 runs (73 atoms): 299 to 1,125 s each on 16 vCPUs (AMD EPYC, AMD EPYC 9755, Intel Xeon).", "HSE06+D3(BJ) single point of a clean slab, with the search for lower states, in the DFT code (72 atoms): 25 s on one H200.", "HSE06+D3(BJ) states of a free atom in the DFT code (1 atoms): 86 s on 8 vCPUs (AMD EPYC).", "HSE06+D3(BJ) single point of a clean slab, for its band edges, in the DFT code (72 atoms): 11 s on one H200.", "HSE06+D3(BJ) single points, with the search for lower states, in the DFT code (73 atoms): 2,231 s on 32 vCPUs (Intel Xeon)."]}